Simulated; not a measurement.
{"formula": "CaWO4", "space_group": "I4_1/a", "property": "sound speeds, the Debye temperature, and rough estimates of the thermal conductivity", "method": {"name": "Christoffel's equation for sound, starting from the crystal as relaxed in revPBE", "program": "dft", "run_in": "revPBE", "by_quantity": ["Debye temperature, longitudinal speed of sound, transverse speed of sound: revPBE, from the elastic constants"], "in_general": "The elastic constants, from strained cells in the ground state's own method, give the speeds and the Debye temperature. Cahill's model gives the conductivity of a glass, and Slack's formula a rough one for the crystal, with no scattering calculated and the anharmonicity guessed from Poisson's ratio. In our test on 51 measured crystals, with r²SCAN's elastic constants, Slack's was typically off by a factor of 2.6, either way. The ground state's own program gives the stresses. Our own scripts fit the elastic constants to them, and apply the published formulas."}, "structure": {"origin_choice": 2, "cell": {"a": 5.367, "c": 11.717}, "sites": [["Ca", "4a", 0, 0.25, 0.125], ["W", "4b", 0, 0.25, 0.625], ["O", "16f", 0.144, 0.0077, 0.7089]], "relaxed_in": "revPBE", "starting_structure": "a measured one from the Crystallography Open Database"}, "values": {"longitudinal_sound_speed_of_a_polycrystal_in_km/s": 4.22, "shear_sound_speed_of_a_polycrystal_in_km/s": 2.24, "Debye_mean_of_the_sound_speeds_in_km/s": 2.5, "highest_sound_speed_in_any_direction_in_km/s": 4.56, "lowest_sound_speed_in_any_direction_in_km/s": 2.07, "acoustic_impedance_of_a_polycrystal_in_MRayl": 23.9, "Debye_temperature_from_the_elastic_constants_in_K": 308, "least_lattice_thermal_conductivity_at_300_K_by_Cahill's_model_in_W/(m_K)": 0.77, "lattice_thermal_conductivity_at_300_K_by_Slack's_formula_in_W/(m_K)": 2.1}, "notes_on_the_results": {"notes": ["Sound, from the elastic constants by the DFT code's revPBE: in a polycrystal 4.22 km/s lengthwise and 2.24 in shear, from a bulk modulus of 63.0 GPa, a shear modulus of 28.5 GPa and a density of 5.67 g/cm³. Its acoustic impedance is 23.9 MRayl.", "The three waves' speeds in km/s are 4.50, 2.23 and 2.07 along a; 4.16, 2.07 and 2.07 along c. Over all directions they range from 2.07 to 4.56.", "Debye temperature: 308 K, from a mean speed of 2.50 km/s, which is over the single crystal's directions and weights the slowest waves most.", "Cahill's model gives 0.77 W/(m K) at 300 K for the conductivity that its lattice would have as a glass, which is roughly the least that it could have.", "Slack's formula gives 2.1 W/(m K) at 300 K, for 12 atoms in the primitive cell and a Grüneisen parameter of 1.79, which is only guessed from Poisson's ratio, 0.30. No scattering of phonons was calculated."]}, "run_times": {"this_calculation": ["revPBE relaxation in a fixed cell for the elastic constants, 4 runs (12 atoms, 128 k-points): from 11 s to 51 s (both of those: 6 steps) on 16 vCPUs (Intel Xeon), summing to 2.1 min.", "revPBE relaxation in a fixed cell for the elastic constants (12 atoms, 128 k-points, 1 step): 4 s on 4 vCPUs (Intel Xeon).", "Together these used 33 vCPU-minutes."]}}